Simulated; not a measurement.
{"formula": "C12H12Ag2CoN8", "space_group": "P-42_1c", "property": "lattice thermal conductivity", "of": {"temperature_K": 300}, "method": {"name": "the phonons' Boltzmann equation with three-phonon, four-phonon and isotope scattering but none by spins, and wave-like tunnelling between branches, on forces from r²SCAN+rVV10", "program": "The DFT code, phono3py 4.13 and FourPhonon 1.3, with our own scripts for the force constants", "known_error": "In our tests near 300 K, some in PBEsol, crystals that were too anharmonic for this method or had imaginary modes came out at 0.3 to 4 times the measured value."}, "notes": ["The forces are those of the ferromagnetic state that was calculated, at 0 K. Heat that the spins carry is left out, and so is their scattering of phonons. That scattering would lower the lattice's part, above all where the spins are disordered. In our test at 300 K, MnF₂, MnO and MnTe, and NiO and Fe₂O₃ with a U, came out at 0.7 to 1.4 times their measured conductivities, but Cr₂O₃ at 3.4 times.", "An element's sites are numbered in the order in which the structure lists them.", "Wavevectors q are in the reciprocal axes of the conventional cell.", "The remaining notes are on the crystal's structure and ground state.", "Without a U, the gap in r²SCAN+rVV10 of a compound with moments on an open d shell can be several times too narrow.", "r²SCAN+rVV10 can choose the wrong magnetic order, or give one to a crystal that really has none."], "caution": "Some of these results are doubtful; see the notes after them.", "structure": {"cell": {"a": 11.271, "c": 5.965}, "sites": [["Ag", "4d", 0, 0.5, 0.1468], ["Co", "2a", 0, 0, 0], ["C", "8e", 0.0159, 0.2444, 0.8136], ["C", "8e", 0.1267, 0.8536, 0.6567], ["C", "8e", 0.1225, 0.7427, 0.5628], ["N", "8e", -0.0388, 0.1389, 0.8157], ["N", "8e", 0.0315, 0.6809, 0.6631], ["H", "8e", 0.0722, 0.1841, 0.3792], ["H", "8e", 0.0908, 0.2661, 0.919], ["H", "8e", 0.1766, 0.7042, 0.4327]], "relaxed_in": "r²SCAN+rVV10", "starting_structure": "a measured one from the Crystallography Open Database"}, "values": {"conductivity_W_per_m_K": null}, "ground_state": {"method": "r²SCAN+rVV10", "program": "dft", "energy_above_hull_meV_per_atom": 195, "magnetic_order": "ferromagnetic", "kind_of_order_is_decided_in_this_method": false}, "notes_on_the_results": {"notes": ["The conductivity isn't settled, since the calculation gives its phonons a mean width of 10.1% of their frequencies, which is too wide for the method, whose limit is 8%. That width may be the method's error, since the crystal has stiff bonds, with phonons up to 3262 cm⁻¹, and where such bonds swing, as in a molecular ion, this method can overstate four-phonon scattering. Without four-phonon scattering, whose calculated rates are unsure once they are so high, the mean width would be 1.9%. The fitted force constants give no imaginary phonon.", "The solution itself came to 1.35 W/(m K), as a mean over directions. That and the figures below may be far off, and count as no values. In our tests, crystals that were too anharmonic mostly came out at 0.4 to 0.9 times their measured conductivities, but CuI at 4 times. The force constants were fitted to the forces in 36 randomly displaced supercells, with Born charges found by perturbation theory with PBEsol+U, on the crystal as relaxed in that, with a U of 3.32 eV on Co.", "By direction, the solution came to 1.44 W/(m K) in the plane of a and b, and 1.16 along c.", "The heat capacity is 1.56 MJ/(m³ K). In displacements as large as classical thermal motion's, the cubic forces are 11% of the harmonic ones. The strongest bonds set that figure, which says little of a loosely held atom. Over all the modes, most of which carry little heat, the phonons' widths are on average 10.1% of their frequencies, and would be 1.9% without four-phonon scattering. Four-phonon collisions make 27% of the scattering of those that carry the heat.", "Half of the heat is carried by phonons below 35 cm⁻¹, and nine tenths below 304, in a spectrum that reaches 3262 and whose widest gap runs from 1507 to 3217. Half is carried by free paths of over 6.8 nm, in modes that hold 1.1% of the heat capacity. Half is carried by phonons that are faster than 1.6 km/s, and half by those that live longer than 4.8 ps. These medians follow whichever modes still carry the heat, so more scattering can raise them.", "By frequency, in steps of 50 cm⁻¹ from zero, the shares of the heat are 63, 16, 4, 2, 3, 1 and 8%, with 2% above 350. By branch, counted from the lowest at each wavevector, the first 6 carry 26, 26, 6, 1, 3 and 1%, and the other 204 together 37%.", "These are the 8 modes with the largest shares of the heat on this mesh of 45 wavevectors, each with its number of equivalent wavevectors, its frequency, speed and lifetime, and their joint share: branch 1 at q = (1/3, 0, 0), ×4, 18 cm⁻¹, 1.7 km/s, 14 ps, 8.7%; branch 2 at q = (1/3, 0, 0), ×4, 21 cm⁻¹, 2.1 km/s, 8.7 ps, 8.4%; branch 2 at q = (1/3, 0, 1/5), ×8, 28 cm⁻¹, 1.5 km/s, 8.2 ps, 7.8%; branch 3 at q = (0, 0, 1/5), ×2, 37 cm⁻¹, 3.0 km/s, 4.5 ps, 5.0%; branch 1 at q = (0, 0, 1/5), ×2, 23 cm⁻¹, 1.8 km/s, 11 ps, 4.7%; branch 2 at q = (0, 0, 1/5), ×2, 23 cm⁻¹, 1.8 km/s, 11 ps, 4.7%; branch 1 at q = (1/3, 1/3, 1/5), ×8, 33 cm⁻¹, 1.6 km/s, 4.8 ps, 4.7%; branch 1 at q = (1/3, 1/3, 0), ×4, 29 cm⁻¹, 1.6 km/s, 8.1 ps, 3.9%. The modes nearest Γ also stand for the longer waves that the mesh misses, so their shares, and those of the lowest frequencies, depend on the mesh. The four-phonon rates are sampled at random, so the lifetime and share of a mode that is scattered mostly that way can be far off.", "It would be 16% higher without four-phonon scattering, 1% higher with one isotope of each element, and the same by relaxation times. Tunnelling between modes gives 70% of it, or 0.95 W/(m K), which is left out of the shares of the heat above. Our own correction for the longest sound waves, which phono3py's mesh samples poorly, gives 6% of the conductivity. In grains of 100 nm, whose walls scatter every phonon, it is 1.30 W/(m K), or 96% as much. That includes 0.95 W/(m K) of tunnelling, which was calculated again with the walls' scattering added to the modes' widths. Of the heat in those grains, tunnelling aside, half is carried below 36 cm⁻¹ and nine tenths below 306, and the lowest three branches carry 54%. With tunnelling, the conductivity within such a grain is 1.40 W/(m K) along a, 1.40 along b and 1.11 along c. Tunnelling isn't calculated again for the mean values without four-phonon scattering and with one isotope of each element, but is held at 0.95 W/(m K).", "By the fitted force constants, the lowest optical mode at Γ is 39 cm⁻¹, moving the atoms mostly perpendicular to c, with 52% of its kinetic energy on Ag, 18% on C, 15% on N and 12% on Co; and the lowest mode of the waves that double the cell, at X, is 26 cm⁻¹, moving the atoms mostly perpendicular to c, with 40% of its kinetic energy on Ag, 26% on C, 20% on N (10% on N1) and 12% on Co. Under 40 cm⁻¹ the fit can be off by tens of cm⁻¹, and can hide a weak instability. A mode can be low because its atoms are heavy, so these shares needn't show which atom is held most loosely.", "At 300 K its phonons are strongly damped. Heat then also shifts their frequencies, which is left out, and can change the value by a third or more. The widths and the four-phonon share may be too high, and the conductivity too low, since the crystal has stiff bonds, with phonons up to 3262 cm⁻¹, and where such bonds swing, as in a molecular ion, this method can overstate four-phonon scattering. Hydrogen's zero-point motion is large, and its effect on the force constants is left out. In our test, r²SCAN gave LiH 1.5 times its measured conductivity, and NaH 3 times a pressed pellet's.", "A separate calculation of its harmonic spectrum, by frozen waves, found no imaginary mode at its own wavevectors.", "The remaining notes are on the crystal's structure and ground state.", "The crystal's relaxation moved far from the starting structure.", "The magnetic order is undecided, since the lowest states are too close to rank with confidence."]}, "run_times": {"this_property": ["Drawing of randomly displaced supercells: 8 s on 4 vCPUs (Intel Xeon).", "r²SCAN+rVV10 single point, 40 runs (spin-polarised): from 23 s (210 atoms, 1 k-point) to 3.1 min (350 atoms, 2 k-points) on 16 vCPUs, summing to 46 min.", "PBEsol+U single point, 2 runs (70 atoms, 12 k-points, spin-polarised): 50 to 56 s each on 4 vCPUs (Intel Xeon).", "PBEsol+U single point (70 atoms, 54 k-points, spin-polarised): 49 s on 16 vCPUs (Intel Xeon).", "PBEsol+U search for the lowest filling of the orbitals (70 atoms, 4 k-points, spin-polarised, light settings): 2.5 min on 4 vCPUs (Intel Xeon).", "PBEsol+U relaxation (70 atoms, 12 k-points, spin-polarised, 8 steps): 56 s on 16 vCPUs (Intel Xeon).", "PBEsol+U single point with band energies, 2 runs (70 atoms, 54 k-points, spin-polarised): 78 s (bands at 22 k-points) and 2.2 min (bands at 33 k-points) on 16 vCPUs (Intel Xeon).", "PBEsol+U DFPT permittivity and Born charges with their ground state (70 atoms, 24 k-points, further k-points of its own for the field's response, spin-polarised): 2.8 min on 16 vCPUs (Intel Xeon).", "phono3py and FourPhonon, phonon Boltzmann transport with three-phonon scattering and randomly sampled four-phonon processes, after a fit of force constants to given forces (70 atoms, 45 three-phonon q-points): 11 min on 16 vCPUs (AMD EPYC).", "Together these used 18 vCPU-hours."]}}